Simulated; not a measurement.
{"material": "HfO2 with Al on 3.12% of the cation sites and Ta on 3.12% of the cation sites, stress-free", "series": ["Fluorite oxides with 1 Al on cation sites and 1 Ta on cation sites, in a cell of 32 formula units, stress-free: the host changes", "HfO2 with 1 Al on cation sites and 1 X on cation sites, in a cell of 32 formula units, stress-free: the element X changes", "HfO2 with 1 X on cation sites and 1 Ta on cation sites, in a cell of 32 formula units, stress-free: the element X changes", "HfO2 with n Al on cation sites and n Ta on cation sites, in a cell of 32 formula units, stress-free: the number n changes"], "method": "Plane-wave PAW DFT in our DFT code, with static nuclei, in a neutral periodic cell of 32 formula units, Hf30AlTaO64. Structures were searched with the learned potential PET-MAD, which also proposed the steps, and relaxed on r²SCAN+rVV10's forces at the k-point (¼, ¼, ¼). Values in r²SCAN, PBEsol and LDA are each relaxed again in that functional, on its own lattice, and HSE06's are single points on the r²SCAN+rVV10 structures. Energies, gaps and charges are taken on four k-points that include Γ, after a search for lower electronic states, which also tries spin in the main method, and in the others if the gap is narrow. A gap is between the last filled and the first empty level there, a defect's included. The smooth cutoff is centred at 570 eV, or 510 eV in HSE06. The cell's edges are free and its angles held, but for the monoclinic phase's own. The polar phase's long axis is a, its polar and spacer layers alternate along b, and its polar axis is c. Space groups are those of the pure oxides. Each phase was tested for a plateau by relaxing its atoms further, towards 0.001 eV/Å, and then its cell if they moved, and any fall of over 0.5 meV per formula unit was kept. The cations are in one fixed quasi-random arrangement. Coordinations are Hoppe's effective ones, with their weighted bond lengths. The search for the tetragonal phase leans against forms in which Hf and Zr lose their eighth bond, and of two searches for a sevenfold phase, one that keeps it whole is preferred to one that half collapses. Two cells' levels are lined up by the mean electrostatic potential at their O atoms. There is no vibrational, surface or interface energy.", "known_errors": ["The checks against measurements give mean differences, for r²SCAN+rVV10 unless another method is named. Our marks were set beforehand. A value's is in brackets, and changes between compositions or stresses have to be within 50% of their size, with 80% going the right way.", "The polar phase's lattice constants, against measured ones of HfO2 with Ce, Y or Zr and of ZrO2: 0.6% off on 16 values (mark 1%). This met our marks.", "The HSE06 gap, against a film of Hf0.5Zr0.5O2: 6% too high on 1 value (mark 10%). This met our marks.", "The tetragonal phase's energy over the monoclinic's at 0 K, against the heats of that change in hot HfO2 and ZrO2: 28% too high on 2 values (mark 30%); the change is 98% off. This missed our marks.", "Whether the dopants with which one lab found a high remanent polarisation (Y, La, Sr, Ba, Nd, Sm and Er) favour polar over monoclinic HfO2, at 6.25%, more than those with a low one (Al, Ga, In, Mg, Co and Ni): 42 of 42 pairs go the right way. This met our marks. The order within either group wasn't tested.", "Which way HfO2's phases move with more Y, Sr, Ba, Mg or Ce, against experiment: 5 of 6 go the right way. This met our marks. The wrong one is Mg's.", "Other dopants weren't checked, nor the effects of vacancies or strain.", "VASP's r²SCAN+rVV10 differs by 6% on 23 energies (of 36 meV per formula unit on average).", "In undoped crystals, on 33 energies (of 47 meV per formula unit on average), the differences from the RPA are 6% for r²SCAN+rVV10, 33% for r²SCAN, 13% for PBEsol, 35% for LDA and 50% for HSE06.", "A doped cell's stress-free phases are searched twice, the second time harder. So a lower form may remain.", "Another quasi-random arrangement of the dopants changed 84 energies between phases by 24% on average, and 28 meV per formula unit at most."], "doubts": ["Some of these results are doubtful; see the notes after them."], "energy_over_the_polar_phase_meV_per_formula_unit": {"monoclinic (P2₁/c)": {"r²SCAN+rVV10": -47.7, "r²SCAN": -64.5, "PBEsol": -63.4, "LDA": -53.0, "HSE06": -72.4, "methods_agree_on_the_sign": "yes"}, "antipolar orthorhombic (Pbca)": {"r²SCAN+rVV10": -14.6, "r²SCAN": -9.5, "PBEsol": -12.2, "LDA": -15.1, "HSE06": -6.6, "methods_agree_on_the_sign": "yes"}, "tetragonal (P4₂/nmc)": {"r²SCAN+rVV10": 55.5, "r²SCAN": 48.7, "PBEsol": 50.0, "LDA": 50.6, "HSE06": 47.6, "methods_agree_on_the_sign": "yes"}, "non-polar orthorhombic (Pbcn)": {"r²SCAN+rVV10": 40.1, "r²SCAN": -2.3, "PBEsol": 39.7, "LDA": 96.4, "HSE06": -25.0, "methods_agree_on_the_sign": "no"}}, "lowest_of_these": {"r²SCAN+rVV10": "monoclinic", "r²SCAN": "monoclinic", "PBEsol": "monoclinic", "LDA": "monoclinic", "HSE06": "monoclinic"}, "r²SCAN+rVV10_over_the_polar_phase_in_two_other_quasi_random_arrangements_searched_once_meV_per_formula_unit": [{"monoclinic": -49.0, "antipolar": -16.7, "tetragonal": 59.2, "Pbcn": 41.4}, {"monoclinic": -46.5, "antipolar": -11.8, "tetragonal": 56.0, "Pbcn": 41.8}], "changes": {"from": "HfO2, stress-free", "the monoclinic (P2₁/c) phase's energy over the polar phase's, in meV per formula unit": {"r²SCAN+rVV10": -3.5, "r²SCAN": -2.8, "PBEsol": -2.6, "LDA": -3.4, "HSE06": -3.1, "methods_agree_on_the_sign": "yes"}, "the antipolar orthorhombic (Pbca) phase's energy over the polar phase's, in meV per formula unit": {"r²SCAN+rVV10": 5.2, "r²SCAN": 6.5, "PBEsol": 4.5, "LDA": 3.5, "HSE06": 6.8, "methods_agree_on_the_sign": "yes"}, "the tetragonal (P4₂/nmc) phase's energy over the polar phase's, in meV per formula unit": {"r²SCAN+rVV10": -25.8, "r²SCAN": -34.0, "PBEsol": -25.3, "LDA": -17.7, "HSE06": -29.6, "methods_agree_on_the_sign": "yes"}, "the non-polar orthorhombic (Pbcn) phase's energy over the polar phase's, in meV per formula unit": {"r²SCAN+rVV10": -25.8, "r²SCAN": -22.7, "PBEsol": -22.9, "LDA": -26.6, "HSE06": -20.9, "methods_agree_on_the_sign": "yes"}, "the polar phase's gap, in eV": {"r²SCAN+rVV10": -0.84, "r²SCAN": -0.82, "PBEsol": -0.72, "LDA": -0.73, "HSE06": -0.84, "methods_agree_on_the_sign": "yes"}, "the polar phase's last filled and first empty levels, in eV": {"HSE06": [0.1, -0.75]}}, "phases": {"polar orthorhombic (Pca2₁)": {"search": "PET-MAD relaxed 51 starts, of which 51 kept this phase, and r²SCAN+rVV10 refined 2.", "r²SCAN+rVV10": {"a_b_c_A": [5.229, 5.0, 5.032], "volume_per_cation_site_A3": 32.9, "by_element": {"Al": {"coordination": 5.5, "bond_A": 1.968, "bader_charge_e": 2.6}, "Hf": {"coordination": 6.7, "bond_A": 2.128, "bader_charge_e": 2.73}, "Ta": {"coordination": 6.6, "bond_A": 2.043, "bader_charge_e": 3.04}, "O": {"coordination": 3.4, "bond_A": 2.119, "bader_charge_e": -1.37}}, "mean_anion_shifts_from_fluorite_A": {"tetragonal_along_a": 0.36, "polar_along_c": 0.273, "antipolar_along_c": 0.285}, "rms_shift_from_the_pure_phase_A": 0.07}, "r²SCAN": {"a_b_c_A": [5.248, 5.012, 5.048]}, "PBEsol": {"a_b_c_A": [5.227, 5.001, 5.031]}, "LDA": {"a_b_c_A": [5.178, 4.961, 4.986]}, "gap_eV": {"r²SCAN+rVV10": 4.14, "r²SCAN": 4.16, "PBEsol": 3.66, "LDA": 3.64, "HSE06": 5.3}}, "monoclinic (P2₁/c)": {"search": "PET-MAD relaxed 51 starts, of which 51 kept this phase, and r²SCAN+rVV10 refined 2.", "r²SCAN+rVV10": {"a_b_c_A": [5.264, 5.078, 5.155], "angles_deg": [90.0, 90.0, 99.1], "volume_per_cation_site_A3": 34.02, "by_element": {"Al": {"coordination": 5.6, "bond_A": 1.963, "bader_charge_e": 2.6}, "Hf": {"coordination": 6.7, "bond_A": 2.123, "bader_charge_e": 2.72}, "Ta": {"coordination": 6.5, "bond_A": 2.038, "bader_charge_e": 3.04}, "O": {"coordination": 3.4, "bond_A": 2.116, "bader_charge_e": -1.36}}}, "r²SCAN": {"a_b_c_A": [5.295, 5.1, 5.154], "angles_deg": [90.0, 90.0, 99.2]}, "PBEsol": {"a_b_c_A": [5.269, 5.083, 5.151], "angles_deg": [90.0, 90.0, 99.4]}, "LDA": {"a_b_c_A": [5.213, 5.035, 5.117], "angles_deg": [90.0, 90.0, 99.4]}, "gap_eV": {"r²SCAN+rVV10": 4.11, "r²SCAN": 4.1, "PBEsol": 3.6, "LDA": 3.6, "HSE06": 5.24}, "last_filled_and_first_empty_levels'_shifts_from_the_polar_phase_eV": {"HSE06": [0.02, -0.04]}}, "antipolar orthorhombic (Pbca)": {"search": "PET-MAD relaxed 51 starts, of which 51 kept this phase, and r²SCAN+rVV10 refined 2.", "r²SCAN+rVV10": {"a_b_c_A": [5.201, 4.979, 5.035], "volume_per_cation_site_A3": 32.6, "by_element": {"Al": {"coordination": 5.5, "bond_A": 1.98, "bader_charge_e": 2.6}, "Hf": {"coordination": 6.8, "bond_A": 2.132, "bader_charge_e": 2.73}, "Ta": {"coordination": 6.7, "bond_A": 2.046, "bader_charge_e": 3.04}, "O": {"coordination": 3.4, "bond_A": 2.122, "bader_charge_e": -1.37}}}, "r²SCAN": {"a_b_c_A": [5.211, 4.994, 5.051]}, "PBEsol": {"a_b_c_A": [5.2, 4.979, 5.034]}, "LDA": {"a_b_c_A": [5.159, 4.937, 4.989]}, "gap_eV": {"r²SCAN+rVV10": 4.19, "r²SCAN": 4.18, "PBEsol": 3.7, "LDA": 3.69, "HSE06": 5.33}, "last_filled_and_first_empty_levels'_shifts_from_the_polar_phase_eV": {"HSE06": [-0.07, -0.04]}}, "tetragonal (P4₂/nmc)": {"search": "PET-MAD relaxed 51 starts, of which 51 kept this phase, and r²SCAN+rVV10 refined 10.", "r²SCAN+rVV10": {"a_b_c_A": [5.201, 5.04, 5.053], "volume_per_cation_site_A3": 33.12, "by_element": {"Al": {"coordination": 4.0, "bond_A": 1.813, "bader_charge_e": 2.59}, "Hf": {"coordination": 6.4, "bond_A": 2.122, "bader_charge_e": 2.73}, "Ta": {"coordination": 5.4, "bond_A": 1.976, "bader_charge_e": 3.03}, "O": {"coordination": 3.1, "bond_A": 2.104, "bader_charge_e": -1.37}}, "rms_shift_from_the_pure_phase_A": 0.23, "share_of_Hf_and_Zr_with_eight_bonds_of_those_that_vacancies_allow": 0.67}, "r²SCAN": {"a_b_c_A": [5.245, 5.057, 5.087]}, "PBEsol": {"a_b_c_A": [5.211, 5.044, 5.076]}, "LDA": {"a_b_c_A": [5.106, 4.996, 4.998]}, "gap_eV": {"r²SCAN+rVV10": 4.49, "r²SCAN": 4.51, "PBEsol": 3.96, "LDA": 3.91, "HSE06": 5.66}, "last_filled_and_first_empty_levels'_shifts_from_the_polar_phase_eV": {"HSE06": [-0.16, 0.2]}}, "non-polar orthorhombic (Pbcn)": {"search": "PET-MAD relaxed 51 starts, of which 51 kept this phase, and r²SCAN+rVV10 refined 2.", "r²SCAN+rVV10": {"a_b_c_A": [5.694, 4.882, 5.183], "volume_per_cation_site_A3": 36.01, "by_element": {"Al": {"coordination": 5.9, "bond_A": 1.957, "bader_charge_e": 2.6}, "Hf": {"coordination": 5.8, "bond_A": 2.079, "bader_charge_e": 2.74}, "Ta": {"coordination": 5.8, "bond_A": 1.985, "bader_charge_e": 3.06}, "O": {"coordination": 2.9, "bond_A": 2.071, "bader_charge_e": -1.37}}}, "r²SCAN": {"a_b_c_A": [5.721, 4.885, 5.2]}, "PBEsol": {"a_b_c_A": [5.696, 4.887, 5.179]}, "LDA": {"a_b_c_A": [5.623, 4.865, 5.126]}, "gap_eV": {"r²SCAN+rVV10": 4.7, "r²SCAN": 4.68, "PBEsol": 4.2, "LDA": 4.22, "HSE06": 5.84}, "last_filled_and_first_empty_levels'_shifts_from_the_polar_phase_eV": {"HSE06": [-0.31, 0.24]}}}, "r²SCAN+rVV10_structure_of_the_polar_phase": {"cell_A": [[10.459, 0.0, 0.0], [0.0, 10.0, 0.0], [0.0, 0.0, 10.065]], "fractional_positions": {"Al": "0.0290 0.9958 0.0162", "Hf": "0.0171 0.0102 0.4975; 0.9846 0.2353 0.2422; 0.9821 0.2375 0.7519; 0.0154 0.5097 0.9995; 0.0132 0.5073 0.5023; 0.9838 0.7427 0.2520; 0.9827 0.7489 0.7553; 0.2347 0.0082 0.2488; 0.2274 0.0083 0.7543; 0.2600 0.2385 0.9971; 0.2665 0.2400 0.4997; 0.2321 0.5095 0.7497; 0.2659 0.7438 0.9992; 0.2647 0.7416 0.5017; 0.5135 0.0102 0.9999; 0.5162 0.0088 0.4989; 0.4868 0.2417 0.2508; 0.4815 0.2424 0.7491; 0.5167 0.5091 0.9975; 0.5172 0.5074 0.5007; 0.4847 0.7409 0.2490; 0.4833 0.7416 0.7490; 0.7359 0.0090 0.2455; 0.7313 0.0115 0.7484; 0.7663 0.2399 0.9969; 0.7689 0.2419 0.4970; 0.7347 0.5087 0.2484; 0.7354 0.5105 0.7502; 0.7692 0.7491 0.0003; 0.7661 0.7426 0.5007", "Ta": "0.2328 0.5079 0.2500", "O": "0.1342 0.1413 0.1249; 0.1188 0.1463 0.3741; 0.1327 0.1460 0.6260; 0.1062 0.1374 0.8807; 0.0713 0.4120 0.1834; 0.1875 0.4132 0.4236; 0.0667 0.4096 0.6789; 0.1817 0.4096 0.9291; 0.1398 0.6396 0.1300; 0.1169 0.6412 0.3740; 0.1325 0.6458 0.6260; 0.1159 0.6469 0.8781; 0.0672 0.9082 0.1787; 0.1843 0.9097 0.4285; 0.0652 0.9113 0.6764; 0.1793 0.9120 0.9373; 0.3830 0.1113 0.1253; 0.3679 0.1040 0.3744; 0.3815 0.1050 0.6246; 0.3611 0.1063 0.8749; 0.3122 0.3474 0.1864; 0.4353 0.3376 0.4321; 0.3151 0.3414 0.6789; 0.4302 0.3402 0.9323; 0.3801 0.5999 0.1276; 0.3612 0.6012 0.3712; 0.3831 0.6055 0.6230; 0.3662 0.6057 0.8749; 0.3182 0.8395 0.1798; 0.4343 0.8360 0.4319; 0.3125 0.8387 0.6838; 0.4322 0.8402 0.9307; 0.6348 0.1451 0.1238; 0.6185 0.1453 0.3726; 0.6321 0.1477 0.6229; 0.6081 0.1449 0.8748; 0.5665 0.4104 0.1794; 0.6837 0.4102 0.4284; 0.5658 0.4124 0.6816; 0.6830 0.4111 0.9288; 0.6334 0.6460 0.1236; 0.6153 0.6440 0.3743; 0.6336 0.6450 0.6241; 0.6167 0.6475 0.8742; 0.5651 0.9116 0.1812; 0.6850 0.9122 0.4301; 0.5628 0.9112 0.6791; 0.6812 0.9138 0.9313; 0.8921 0.0972 0.1096; 0.8695 0.1047 0.3671; 0.8828 0.1046 0.6183; 0.8509 0.1218 0.8606; 0.8193 0.3373 0.1797; 0.9366 0.3383 0.4268; 0.8176 0.3443 0.6737; 0.9326 0.3453 0.9291; 0.8861 0.6054 0.1266; 0.8652 0.6045 0.3767; 0.8847 0.6088 0.6272; 0.8667 0.6117 0.8774; 0.8144 0.8360 0.1854; 0.9350 0.8390 0.4313; 0.8142 0.8406 0.6824; 0.9355 0.8556 0.9355"}}, "notes_on_the_results": {"doubts": ["The cell that is listed as tetragonal is so only on average. It has distorted with the cell's own period, and only 67% of the Hf and Zr that could have eight bonds keep them. An undistorted tetragonal phase would lie higher."]}, "run_times": ["one phase's search with PET-MAD, and its r²SCAN+rVV10 relaxations in our DFT code, 20 runs (96 atoms): 160 to 2,213 s each on 8 vCPUs (AMD EPYC, Intel Xeon).", "tighter r²SCAN+rVV10 relaxations of the phases in our DFT code, 15 runs (96 atoms): 59 to 273 s each on 8 vCPUs (AMD EPYC, Intel Xeon).", "r²SCAN+rVV10 single points in our DFT code, with a search for lower electronic states and Bader charges (96 atoms): 784 s on 16 vCPUs (AMD EPYC).", "the phases, bands and saddle relaxed again in r²SCAN, in our DFT code, with steps from PET-MAD (96 atoms): 6,728 s on 8 vCPUs (Intel Xeon).", "tighter r²SCAN relaxations of the phases in our DFT code (96 atoms): 1,125 s on 8 vCPUs (Intel Xeon).", "r²SCAN single points in our DFT code, with a search for lower electronic states (96 atoms): 3,038 s on 8 vCPUs (Intel Xeon).", "the phases, bands and saddle relaxed again in PBEsol, in our DFT code, with steps from PET-MAD (96 atoms): 4,358 s on 8 vCPUs (Intel Xeon).", "tighter PBEsol relaxations of the phases in our DFT code (96 atoms): 303 s on 8 vCPUs (Intel Xeon).", "PBEsol single points in our DFT code, with a search for lower electronic states (96 atoms): 345 s on 8 vCPUs (Intel Xeon).", "the phases, bands and saddle relaxed again in LDA, in our DFT code, with steps from PET-MAD (96 atoms): 3,235 s on 8 vCPUs (Intel Xeon).", "tighter LDA relaxations of the phases in our DFT code (96 atoms): 409 s on 8 vCPUs (Intel Xeon).", "LDA single points in our DFT code, with a search for lower electronic states (96 atoms): 589 s on 8 vCPUs (Intel Xeon).", "HSE06 single points in our DFT code, with a search for lower electronic states, 2 runs (96 atoms): 81 to 103 s each on one H100.", "r²SCAN+rVV10 single points in our DFT code, with a search for lower electronic states, 2 runs (96 atoms): 161 to 231 s each on 16 vCPUs (AMD EPYC)."]}